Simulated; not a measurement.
{"formula": "Fe2As", "space_group": "P4/nmm", "property": "sound speeds, the Debye temperature, and rough estimates of the thermal conductivity", "method": {"name": "Christoffel's equation for sound, starting from the crystal as relaxed in AM05", "program": "VASP 6.6.1", "run_in": "AM05", "by_quantity": ["Debye temperature, longitudinal speed of sound, transverse speed of sound: AM05, from the elastic constants"], "in_general": "The elastic constants, from strained cells in the ground state's own method, give the speeds and the Debye temperature. Cahill's model gives the conductivity of a glass, and Slack's formula a rough one for the crystal, with no scattering calculated and the anharmonicity guessed from Poisson's ratio. In our test on 51 measured crystals, with r²SCAN's elastic constants, Slack's was typically off by a factor of 2.6, either way. The ground state's own program gives the stresses. Our own scripts fit the elastic constants to them, and apply the published formulas."}, "structure": {"origin_choice": 2, "cell": {"a": 3.543, "c": 5.778}, "sites": [["Fe", "2a", 0.75, 0.25, 0], ["Fe", "2c", 0.25, 0.25, 0.3302], ["As", "2c", 0.25, 0.25, 0.7333]], "relaxed_in": "AM05", "starting_structure": "a measured one from the Crystallography Open Database"}, "values": {"longitudinal_sound_speed_of_a_polycrystal_in_km/s": 5.29, "shear_sound_speed_of_a_polycrystal_in_km/s": 2.37, "Debye_mean_of_the_sound_speeds_in_km/s": 2.63, "highest_sound_speed_in_any_direction_in_km/s": 6.39, "lowest_sound_speed_in_any_direction_in_km/s": 1.76, "acoustic_impedance_of_a_polycrystal_in_MRayl": 45.2, "Debye_temperature_from_the_elastic_constants_in_K": 342, "least_lattice_thermal_conductivity_at_300_K_by_Cahill's_model_in_W/(m_K)": 0.93, "lattice_thermal_conductivity_at_300_K_by_Slack's_formula_in_W/(m_K)": null}, "notes_on_the_results": {"notes": ["Sound, from the elastic constants by VASP's AM05: in a polycrystal 5.29 km/s lengthwise and 2.37 in shear, from a bulk modulus of 175 GPa, a shear modulus of 48.0 GPa and a density of 8.54 g/cm³. Its acoustic impedance is 45.2 MRayl.", "The three waves' speeds in km/s are 5.24, 3.00 and 1.76 along a; 6.39, 1.76 and 1.76 along c. Over all directions they range from 1.76 to 6.39.", "Debye temperature: 342 K, from a mean speed of 2.63 km/s, which is over the single crystal's directions and weights the slowest waves most.", "Cahill's model gives 0.93 W/(m K) at 300 K for the conductivity that its lattice would have as a glass, which is roughly the least that it could have.", "In AM05 it is a metal, whose electrons carry and scatter heat, so Slack's estimate is left out."]}, "run_times": {"this_calculation": ["The learned potential PET-OMat, finite-difference Hessian to precondition DFT's relaxation, 5 runs (12 atoms): 12 s each on 4 vCPUs (Intel Xeon), summing to 60 s.", "VASP, AM05 relaxation in a fixed cell for the elastic constants, 5 runs (12 atoms, 1,280 k-points, spin-polarised): from 27 min (2 steps) to 2.7 h (4 steps) on 16 vCPUs, summing to 7.9 h.", "Together these used 127 vCPU-hours."]}}